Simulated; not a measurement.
{"formula": "Na3Al(HPO4)(PO4)(OH)", "space_group": "C2/m", "property": "surface energy and band edges", "of": {"face": "(1 1 0)", "terminations": ["half a plane of O, with NaAl at 0.18 Å beneath it as cut", "half a plane of O, with NaP at 0.61 Å beneath it as cut"]}, "method": {"name": "r²SCAN on a slab", "program": "dft"}, "notes": ["The cut leaves half of one plane on each side, and a face that ends in a whole plane can have very different values.", "The cut breaks 17.1 Na–O (2.17 to 2.64 Å), 3.4 Al–O (1.92 to 1.94 Å) and 1.7 P–O (1.56 Å) bonds per nm², for the two new faces together.", "The slab's two sides differ, so its energy and stress are their means, and any pair of numbers is in the order of the terminations.", "The slab is bare and stoichiometric. A learned potential (PET-OMat) chose its cut.", "The remaining notes are on the crystal's structure and ground state.", "The gap in r²SCAN is typically 20 to 30% too narrow, by our tests."], "caution": "Some of these results are doubtful; see the notes after them.", "values": {"mean_surface_energy_J_per_m2": null, "ionisation_energy_eV": null, "electron_affinity_eV": null}, "structure": {"cell": {"a": 15.23, "b": 7.046, "c": 7.018, "beta": 96.65}, "sites": [["Na", "4e", 0.25, 0.25, 0], ["Na", "4h", 0, 0.2349, 0.5], ["Na", "4i", 0.3874, 0, 0.7866], ["Al", "4f", 0.25, 0.25, 0.5], ["H", "4i", 0.0612, 0, 0.8971], ["H", "4i", 0.1916, 0, 0.6789], ["P", "4i", 0.1201, 0, 0.207], ["P", "4i", 0.3782, 0, 0.2752], ["O", "4i", 0.0264, 0, 0.2604], ["O", "4i", 0.1197, 0, 0.9791], ["O", "4i", 0.2414, 0, 0.6059], ["O", "4i", 0.3338, 0, 0.0697], ["O", "4i", 0.4781, 0, 0.2876], ["O", "8j", 0.1511, 0.321, 0.6163], ["O", "8j", 0.1715, 0.1799, 0.2733]], "relaxed_in": "r²SCAN", "starting_structure": "a calculated one from the Materials Project", "slab": {"atoms": 102, "thickness_A": 19.2, "surface_cell": {"a": 7.02, "b": 8.39, "gamma": 96.0}}}, "ground_state": {"method": "r²SCAN", "program": "dft", "energy_above_hull_meV_per_atom": 0, "magnetic_order": "none"}, "notes_on_the_results": {"notes": ["As cut, the slab has an electric field inside, from a polar cut or from charge that passes between its sides, and it wasn't relaxed. Another termination of this face needn't have one. Such a field tilts a slab's levels, and makes its energy depend on its thickness. So its figures are unreliable, and none is given as a value."], "on_the_method": {"known_error": "None applies, since it gives no value."}}, "run_times": {"this_property": ["The learned potential PET-OMat, first guess at the structure, which DFT may not use (34 atoms): 13 s on 4 vCPUs (AMD EPYC).", "The learned potential PET-OMat, screening and relaxations of candidate slabs, 5 runs: from 3.1 min (at most 128 atoms, 1 face) to 17 min (at most 128 atoms, 11 faces) on 16 vCPUs, summing to 36 min.", "r²SCAN relaxation in a fixed cell, 4 runs (cell with vacuum): from 28 s (68 atoms, 9 k-points, 7 steps) to 83 s (102 atoms, 6 k-points, 13 steps) on 16 vCPUs (AMD EPYC), summing to 4.0 min.", "r²SCAN single point, 14 runs: from 8 s (34 atoms, 45 k-points) to 2.9 min (102 atoms, 64 k-points, cell with vacuum) on 16 vCPUs, summing to 11 min.", "r²SCAN single point, 3 runs (34 atoms, 36 k-points): 18 to 21 s each on 4 vCPUs (AMD EPYC), summing to 59 s.", "r²SCAN single point with band energies, 2 runs (102 atoms, 9 k-points, bands at 20 k-points, cell with vacuum): 98 s to 2.0 min each on 16 vCPUs.", "r²SCAN single point with band energies, 2 runs (34 atoms, bands at 1 k-point): 11 s (18 k-points) and 13 s (24 k-points) on 4 vCPUs (AMD EPYC).", "HSE06 single point with band energies (34 atoms, 18 k-points, bands at 1 k-point): 16 s on 16 vCPUs (AMD EPYC).", "HSE06 single point (68 atoms, 4 k-points, cell with vacuum): 47 s on 16 vCPUs (AMD EPYC).", "Together these used 15 vCPU-hours.", "These runs were for 5 cuts of its faces together."]}}